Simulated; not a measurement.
{"material": "ZnO with Zr on 4.17% of the cation sites and compensating vacancies on 4.17% of the cation sites, stress-free", "wanted": "its permittivity, stiffness and piezoelectric constants", "series": ["ZnO with 2 X on cation sites and 2 cation vacancies, in a cell of 48 formula units, stress-free: the element X changes", "ZnO with n Zr on cation sites and n cation vacancies, in a cell of 48 formula units, stress-free: the number n changes"], "method": "Plane-wave PAW DFT in our DFT code, at 0 K, in a neutral periodic cell of 48 formula units, Zn44Zr2O48, with a smooth cutoff centred at 570 eV (510 in HSE06). Structures were searched with the learned potential PET-MAD, and relaxed on the forces of r²SCAN+rVV10. The cations are in one fixed quasi-random arrangement. Vacancies and guest anions are on the lowest sites that a search of the stress-free phase found. The cell's a and c are relaxed, and it keeps its hexagonal shape. Values in r²SCAN, PBEsol, LDA and HSE06 are each relaxed again in that functional, on its own lattice. Gaps are between the last filled and the first empty level on four k-points that include Γ, after a search for lower electronic states. Optical permittivities and Born charges are by perturbation theory, on k-points that our DFT code refines. The ions' harmonic response, the stiffness and the Berry phases are by finite differences on a shifted 2×2×2 k-mesh, and in HSE06 on those four points.", "definitions": "Permittivities are relative and at fixed strain, stiffnesses are at fixed field, and piezoelectric constants are the proper ones. All are those of one domain, with no part from moving walls, hopping defects or a change of phase. Axis 3 is c, from a cation to the anion that it bonds along c, and the tensors are averaged about it. d33f = e33/C33 and e31f = e31 − e33·C13/C33 are a clamped film's, kt² = e33²/(e33² + ε₀·ε33·C33), and the sound speed is the longitudinal one at open circuit. The effective polar frequency is that at which one vibration with all the Born charges' strength would give the ions' part of the permittivity. The shifts are means along axis 3, for a field or a strain along it, and linearity is tested only there. Coordinations are Hoppe's effective ones.", "known_errors": ["Mean errors of r²SCAN+rVV10 against measurements at room temperature, with marks that were set beforehand: undoped wurtzites' stiffness, 5% on 15 values (mark 10%); undoped wurtzites' piezoelectric constants, 17% on 6 values (mark 20%); undoped wurtzites' static permittivity, 8% on 5 values (mark 15%); d33 in wurtzite alloys other than AlScN, 57% on 4 values (mark 30%), which misses; their gain in d33, 37% on 6 changes with doping (mark 50%); wurtzites' optical permittivity, 12% on 11 values (mark 10%) and 37% on 5 changes with doping (mark 50%), which misses.", "For ZnO and its alloys alone, the sizes were off by these amounts: static permittivity +12 to +18% (2 values); constants e +9 to +43% (3 values); constants d +71 to +122% (2 values); stiffness −19 to +14% (5 values); optical permittivity +13 to +20% (7 values).", "Most alloys' measured values are films' or resonators', and laboratories differ by up to about half, so that error may not all be the method's. Strained films, GaN's piezoelectric constants and hosts other than AlN, GaN and ZnO weren't checked against measurements.", "Against denser k-meshes, in three alloys, the semilocal permittivities, stiffnesses and e33 moved by 0.2% at most, and the shears' e by under 2%.", "In 8 polar cells VASP, along our DFT code's patterns of shifts, differed on average by 12.6% in the ions' part of ε33, 1.2% in e33 and 0.3% in C33.", "In 12 nitride alloys, the standard deviation between two or three quasi-random arrangements was 0 to 8% in e33, 1 to 12% in d33f and 0 to 5% in ε33."], "doubts": ["Some of these results are doubtful; see the notes after them."], "phases": {"wurtzite": {"static_permittivity_33": {"r²SCAN+rVV10": 10.87, "r²SCAN": 10.96, "PBEsol": 11.94, "LDA": 11.25, "HSE06": 10.37}, "static_permittivity_11": {"r²SCAN+rVV10": 9.08, "r²SCAN": 9.15, "PBEsol": 10.16, "LDA": 9.61, "HSE06": 8.55}, "optical_permittivity_33": {"r²SCAN+rVV10": 4.34, "r²SCAN": 4.29, "PBEsol": 5.06, "LDA": 4.92, "HSE06": 3.74}, "optical_permittivity_11": {"r²SCAN+rVV10": 4.27, "r²SCAN": 4.22, "PBEsol": 4.99, "LDA": 4.85, "HSE06": 3.68}, "e33_C_per_m2": {"r²SCAN+rVV10": 1.27, "r²SCAN": 1.05, "PBEsol": 1.0, "LDA": 1.2, "HSE06": 0.81}, "e31_C_per_m2": {"r²SCAN+rVV10": -0.62, "r²SCAN": -0.59, "PBEsol": -0.6, "LDA": -0.64, "HSE06": -0.52}, "e15_C_per_m2": {"r²SCAN+rVV10": -0.5, "r²SCAN": -0.46, "PBEsol": -0.46, "LDA": -0.5, "HSE06": -0.4}, "d33_pm_per_V": {"r²SCAN+rVV10": 17.5, "r²SCAN": 14.8, "PBEsol": 14.3, "LDA": 15.1, "HSE06": 11.7}, "d31_pm_per_V": {"r²SCAN+rVV10": -8.1, "r²SCAN": -6.9, "PBEsol": -6.8, "LDA": -7.2, "HSE06": -5.4}, "d15_pm_per_V": {"r²SCAN+rVV10": -14.6, "r²SCAN": -13.1, "PBEsol": -13.9, "LDA": -14.4, "HSE06": -10.2}, "d33f_pm_per_V": {"r²SCAN+rVV10": 7.59, "r²SCAN": 6.49, "PBEsol": 6.28, "LDA": 6.62, "HSE06": 5.29}, "e31f_C_per_m2": {"r²SCAN+rVV10": -1.4, "r²SCAN": -1.23, "PBEsol": -1.19, "LDA": -1.34, "HSE06": -1.0}, "thickness_coupling_kt2_percent": {"r²SCAN+rVV10": 9.1, "r²SCAN": 6.6, "PBEsol": 5.6, "LDA": 7.4, "HSE06": 4.4}, "C33_GPa": {"r²SCAN+rVV10": 167, "r²SCAN": 162, "PBEsol": 160, "LDA": 181, "HSE06": 153}, "C11_GPa": {"r²SCAN+rVV10": 184, "r²SCAN": 184, "PBEsol": 177, "LDA": 192, "HSE06": 187}, "C12_GPa": {"r²SCAN+rVV10": 116, "r²SCAN": 112, "PBEsol": 107, "LDA": 120, "HSE06": 105}, "C13_GPa": {"r²SCAN+rVV10": 103, "r²SCAN": 98, "PBEsol": 94, "LDA": 106, "HSE06": 90}, "C44_GPa": {"r²SCAN+rVV10": 34, "r²SCAN": 35, "PBEsol": 33, "LDA": 35, "HSE06": 39}, "sound_speed_along_c_km_per_s": {"r²SCAN+rVV10": 5.7, "r²SCAN": 5.58, "PBEsol": 5.49, "LDA": 5.79, "HSE06": 5.38}, "gap_eV": {"r²SCAN+rVV10": 1.04, "r²SCAN": 1.07, "PBEsol": 0.56, "LDA": 0.65, "HSE06": 2.25}, "lattice_constants_A": {"r²SCAN+rVV10": [3.247, 5.137], "r²SCAN": [3.257, 5.162], "PBEsol": [3.25, 5.163], "LDA": [3.208, 5.098], "HSE06": [3.271, 5.184]}, "what_explains_them_in_r²SCAN+rVV10": {"c_over_a": 1.582, "mean_u": 0.3877, "least_and_most_buckling_of_a_column_A": [0.31, 0.64], "volume_per_cation_site_A3": 23.46, "density_g_per_cm3": 5.644, "by_element": {"Zn": {"coordination": 4.0, "bond_A": 1.965, "bader_charge_e": 1.29, "born_charge_11_33_e": [2.08, 2.13], "shift_against_O_pm_per_MV_per_cm": 0.36, "shift_against_O_pm_per_percent_of_strain": 1.39}, "Zr": {"coordination": 4.0, "bond_A": 1.987, "bader_charge_e": 2.55, "born_charge_11_33_e": [4.13, 4.62], "shift_against_O_pm_per_MV_per_cm": 0.96, "shift_against_O_pm_per_percent_of_strain": 0.39}, "O": {"coordination": 3.8, "bond_A": 1.967, "bader_charge_e": -1.29, "born_charge_11_33_e": [-2.08, -2.15]}}, "largest_shear_stress_that_the_held_shape_leaves_GPa": 0.3, "vacancies'_and_guest_anions'_sites": [{"what": "cation vacancy", "bonded_sites": ["O", "O", "O", "O"], "nearest_dopant_A": 3.2, "nearest_vacancy_A": 3.2}, {"what": "cation vacancy", "bonded_sites": ["O", "O", "O", "O"], "nearest_dopant_A": 3.2, "nearest_vacancy_A": 3.2}], "effective_polar_frequency_11_33_per_cm": [388, 344], "ions'_part_of_the_permittivity_33": {"linear": 6.53, "between fields of ±1 MV/cm": 6.53}, "with_the_ions_clamped": {"e33_C_per_m2": -0.6, "C33_GPa": 305}, "ions'_part_of_e33_C_per_m2": {"linear": 1.87, "between strains of ±0.5%": 1.87}}}}, "changes": {"from": "ZnO, stress-free", "the wurtzite phase's static permittivity along c": {"r²SCAN+rVV10": 1.35, "r²SCAN": 1.31, "PBEsol": 1.08, "LDA": 1.14, "HSE06": 1.33, "methods_agree_on_the_sign": "yes"}, "the wurtzite phase's e33, in C/m²": {"r²SCAN+rVV10": -0.06, "r²SCAN": -0.21, "PBEsol": -0.25, "LDA": -0.12, "HSE06": -0.35, "methods_agree_on_the_sign": "yes"}, "the wurtzite phase's d33 with its plane clamped, in pm/V": {"r²SCAN+rVV10": 1.64, "r²SCAN": 0.78, "PBEsol": 0.53, "LDA": 1.11, "HSE06": -0.01, "methods_agree_on_the_sign": "too close to tell"}, "the wurtzite phase's thickness coupling kt², in %": {"r²SCAN+rVV10": 0.5, "r²SCAN": -1.2, "PBEsol": -1.3, "LDA": -0.1, "HSE06": -2.7, "methods_agree_on_the_sign": "no"}, "the wurtzite phase's C33, in GPa": {"r²SCAN+rVV10": -56, "r²SCAN": -59, "PBEsol": -57, "LDA": -58, "HSE06": -66, "methods_agree_on_the_sign": "yes"}}, "r²SCAN+rVV10_structure_of_the_wurtzite_phase": {"cell_A": [[9.742, 0.0, 0.0], [0.0, 11.249, 0.0], [0.0, 0.0, 10.274]], "fractional_positions": {"Zn": "0.0015 0.0035 0.9943; 0.1730 0.2464 0.0043; 0.0046 0.1672 0.2478; 0.1658 0.4108 0.2491; 0.0025 0.0023 0.5051; 0.1696 0.2527 0.4958; 0.0030 0.1689 0.7489; 0.1682 0.4141 0.7516; 0.0019 0.4960 0.0029; 0.1667 0.7522 0.9948; 0.0016 0.6614 0.2547; 0.1490 0.9086 0.2352; 0.0001 0.4987 0.5032; 0.1649 0.7500 0.5067; 0.0017 0.6655 0.7527; 0.1784 0.9236 0.7522; 0.3394 0.0068 0.0302; 0.4961 0.2454 0.0030; 0.4876 0.4057 0.2524; 0.5074 0.2560 0.5003; 0.3350 0.1594 0.7420; 0.4973 0.4153 0.7528; 0.3318 0.4995 0.0039; 0.4913 0.7601 0.9956; 0.3234 0.6659 0.2538; 0.3321 0.5012 0.5012; 0.4969 0.7512 0.5129; 0.3321 0.6660 0.7524; 0.4937 0.9252 0.7459; 0.6624 0.0007 0.0061; 0.8327 0.2456 0.0038; 0.6594 0.1597 0.2473; 0.8349 0.4075 0.2516; 0.6750 0.0022 0.5011; 0.8363 0.2490 0.4983; 0.6680 0.1675 0.7507; 0.8350 0.4148 0.7540; 0.6641 0.4932 0.9978; 0.8396 0.7544 0.9943; 0.8286 0.9283 0.2529; 0.6685 0.4968 0.5104; 0.8374 0.7530 0.5110; 0.6659 0.6675 0.7646; 0.8342 0.9200 0.7522", "Zr": "0.3466 0.0046 0.4131; 0.6616 0.6725 0.2452", "O": "0.9945 0.0010 0.1872; 0.1571 0.2541 0.1882; 0.0035 0.1657 0.4425; 0.1663 0.4203 0.4425; 0.0037 0.9992 0.6953; 0.1693 0.2502 0.6890; 0.0007 0.1690 0.9392; 0.1677 0.4162 0.9422; 0.9947 0.4996 0.1950; 0.1603 0.7439 0.1885; 0.9983 0.6673 0.4461; 0.1643 0.9141 0.4370; 0.0003 0.4998 0.6946; 0.1662 0.7529 0.6967; 0.0004 0.6643 0.9444; 0.1737 0.9205 0.9469; 0.3235 0.9906 0.2191; 0.5128 0.2546 0.1867; 0.3407 0.1747 0.4508; 0.5021 0.4237 0.4438; 0.3335 0.9988 0.6643; 0.5018 0.2514 0.6923; 0.3339 0.1605 0.9364; 0.4970 0.4166 0.9435; 0.3306 0.5010 0.1962; 0.4907 0.7373 0.1866; 0.3334 0.6706 0.4458; 0.5135 0.9120 0.4514; 0.3332 0.5012 0.6924; 0.5019 0.7504 0.7019; 0.3321 0.6659 0.9433; 0.4938 0.9230 0.9396; 0.6670 0.9978 0.1919; 0.8320 0.2460 0.1949; 0.6690 0.1670 0.4431; 0.8323 0.4184 0.4438; 0.6684 0.0003 0.6928; 0.8349 0.2510 0.6903; 0.6670 0.1662 0.9401; 0.8328 0.4154 0.9460; 0.6668 0.5019 0.1966; 0.8365 0.7533 0.1933; 0.6669 0.6681 0.4419; 0.8396 0.9148 0.4448; 0.6671 0.5028 0.7000; 0.8315 0.7490 0.7000; 0.6659 0.6680 0.9610; 0.8332 0.9184 0.9426"}}, "notes_on_the_results": {"doubts": ["In PBEsol the wurtzite phase's gap is under 0.6 eV, where a functional's error in the gap can weigh heavily on the responses."]}, "run_times": ["one phase's search with PET-MAD, and its r²SCAN+rVV10 relaxations in our DFT code, 2 runs (94 atoms): 1,206 to 1,271 s each on 8 vCPUs (Intel Xeon).", "r²SCAN+rVV10 relaxations and responses to fields and strains, for 1 phase, in our DFT code (94 atoms): 5,740 s on 16 vCPUs (Intel Xeon).", "the phases relaxed again in r²SCAN, in our DFT code, with steps from PET-MAD (94 atoms): 72 s on 8 vCPUs (Intel Xeon).", "r²SCAN relaxations and responses to fields and strains, for 1 phase, in our DFT code (94 atoms): 2,636 s on 16 vCPUs (AMD EPYC).", "the phases relaxed again in PBEsol, in our DFT code, with steps from PET-MAD (94 atoms): 69 s on 8 vCPUs (Intel Xeon).", "PBEsol relaxations and responses to fields and strains, for 1 phase, in our DFT code (94 atoms): 2,139 s on 16 vCPUs (AMD EPYC).", "the phases relaxed again in LDA, in our DFT code, with steps from PET-MAD (94 atoms): 96 s on 8 vCPUs (Intel Xeon).", "LDA relaxations and responses to fields and strains, for 1 phase, in our DFT code (94 atoms): 1,943 s on 16 vCPUs (AMD EPYC).", "HSE06 relaxations and responses to fields and strains, for 1 phase, in our DFT code (94 atoms): 237 s on one H100."]}